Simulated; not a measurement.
{"formula": "Mg30NiAlO32", "space_group": "P4/mmm", "property": "orbital make-up of the electronic states", "method": {"name": "r²SCAN+U (U = 2.4 eV on Ni), with Löwdin's projections of the states", "program": "our DFT code", "known_error": "In our tests on eleven compounds of Cr to Ni, VASP's U, which acts on other orbitals than our DFT code's, gave the d states 1 to 9 points more of the valence edge, in one made the lowest empty state another band's, and moved the d states' centre up by up to 0.4 eV and the anion's p down by up to 0.6 in the five where those were compared, while another choice of orbitals often changes a share by 10 to 60% of itself."}, "notes": ["Our DFT code projects the states on free atoms' orbitals, made orthogonal by Löwdin's method, and our own script averages over energy, so counts and shares are approximate.", "A shell's centre is the mean energy of the middle 80% of its filled states, over all its element's atoms, and its marks are the means around their 10% and 90% points. Its count includes its share of the bonds, so a formally empty shell has one too.", "What a shell has below the lowest energy that is counted, as in the 2s bands of N, O and F, is left out, so its count can be short.", "Energies are from the valence-band top, and states are counted down to −12 eV. A shell may have gaps between its marks, so its centre is a mean and needn't be a level. Weight in a distant band can pull a mark far out, and the centre too.", "The U lowers the filled states of the shell that it acts on and raises the empty ones, so these figures depend on its size.", "The shares of the highest filled and the lowest empty state are means over any states that are degenerate with them. Those within 0.3 eV can differ, since a flatter band nearby can outweigh that state.", "The remaining notes are on the crystal's structure and ground state.", "In our tests on oxides, the gap in r²SCAN with a U missed measured ones by 0.5 eV on average, and was about as often too wide as too narrow.", "r²SCAN+U can choose the wrong magnetic order, or give one to a crystal that really has none."], "caution": "Some of these results are doubtful; see the notes after them.", "values": {"filled_shells": {"Ni 3d": {"electrons_per_atom": 8.9, "centre_eV": -1.68, "lower_mark_eV": -4.3, "upper_mark_eV": -0.5}, "Al 3p": {"electrons_per_atom": 0.7, "centre_eV": -7.37, "lower_mark_eV": -8.0, "upper_mark_eV": -5.6}, "O 2p": {"electrons_per_atom": 5.5, "centre_eV": -5.62, "lower_mark_eV": -7.6, "upper_mark_eV": -4.3}}, "shares_within_0.3_eV_of_the_valence_band_top_percent": {"Ni 3d": 86, "O 2p": 8, "Al 3p": 1, "the rest": 5}, "shares_within_0.3_eV_of_the_conduction_band_bottom_percent": {"O 2p": 3, "Ni 3d": 1, "the rest": 95}, "shares_of_the_highest_filled_state_percent": {"Ni 3d": 86, "O 2p": 8, "Al 3p": 1, "the rest": 5}, "shares_of_the_lowest_empty_state_percent": {"Ni 3d": 1, "O 2p": 1, "the rest": 99}, "other_spins_edge_below_the_valence_band_top_eV": 1.0, "other_spins_edge_above_the_conduction_band_bottom_eV": 0.03, "top_and_bottom_have_opposite_spins": true}, "structure": {"cell": {"a": 8.374, "c": 8.466}, "sites": [["Mg", "1a", 0, 0, 0], ["Mg", "1b", 0, 0, 0.5], ["Mg", "2e", 0, 0.5, 0.5], ["Mg", "2f", 0, 0.5, 0], ["Mg", "4j", 0.252, 0.252, 0], ["Mg", "4k", 0.2499, 0.2499, 0.5], ["Mg", "8s", 0.2505, 0, 0.249], ["Mg", "8t", 0.2528, 0.5, 0.2472], ["Ni", "1c", 0.5, 0.5, 0], ["Al", "1d", 0.5, 0.5, 0.5], ["O", "2g", 0, 0, 0.251], ["O", "2h", 0.5, 0.5, 0.2852], ["O", "4i", 0, 0.5, 0.2528], ["O", "4l", 0.2496, 0, 0], ["O", "4m", 0.2513, 0, 0.5], ["O", "4n", 0.2443, 0.5, 0], ["O", "4o", 0.2591, 0.5, 0.5], ["O", "8r", 0.2506, 0.2506, 0.2503]], "relaxed_in": "r²SCAN+U (U = 2.4 eV on Ni)", "starting_structure": "a calculated one from the Materials Project"}, "ground_state": {"method": "r²SCAN+U", "program": "our DFT code", "energy_above_hull_meV_per_atom": 33, "magnetic_order": "ferromagnetic", "kind_of_order_is_decided_in_this_method": false}, "notes_on_the_results": {"notes": ["The rest of the states lies in shells that aren't named, such as most elements' outer s, or in no orbital, as between the atoms. At the conduction-band bottom it is so large that the named shells are a poor description. Most metals' empty p shells aren't projected on, so their neighbours' counts and shares take in part of that weight.", "The remaining notes are on the crystal's structure and ground state.", "The lowest calculated mixture of competing phases rests on the fitted energy of Ni, with which that metal's compounds are usually off by 0.1 eV for each of its atoms, and seldom by over 0.3. Alloys and other metal-rich compounds of Ni are left out in r²SCAN+U, and one of them might lower the mixture.", "The magnetic order is undecided, since the lowest states are too close to rank with confidence. The spins lie 8.4 Å or more apart and hardly couple, so they would be paramagnetic at all but the lowest temperatures.", "The electrons with a U may settle in several states, and this is the lowest that a search found in this cell."]}, "run_times": {"this_property": ["Our DFT code, r²SCAN+U single point with density of states (64 atoms, 3×3×3 k-mesh, 7×7×7 k-mesh for the density of states, spin-polarised): 4.1 min on 16 vCPUs (Intel Xeon)."]}}